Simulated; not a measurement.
{"material": "amorphous SiO₂/largely crystalline HfO₂ with an oxide layer of 50% Ce and 50% Nb", "family": "dipole layers between amorphous silica and largely crystalline hafnia", "design": {"dopant": "Nb", "codopant": "Ce", "share": 50}, "added_cations_1e14_per_cm2": {"Ce": 3.63, "Nb": 3.63}, "method": "Learned potentials made this structure. NEP89 quenched the two films, and PET-MAD relaxed them, and then, with every mass set to 25 u, melted the middle of the stack at 5000 K, held it at 3200 K for 4.5 ps, cooled it to 1400 K in 9 ps and then to 100 K, and relaxed it. r²SCAN at 500 eV (PAW, Γ point, dipole correction) then relaxed it for up to 12 steps, towards 0.12 eV/Å. Atoms tagged 0 stayed where the potentials put them, and those tagged 2 moved as one body. The undoped stacks' and crystalline oxides' values were calculated beforehand in the DFT code, with the same PAW files. A threshold shift is the vacuum step of a blank, which is the same stack with a layer of HfO₂, less this stack's.", "check_against_measurements": "This method missed its check: for six elements, differences between mean shifts were 0.32 V off, where 0.25 was allowed and predicting no change gives 0.44. That supports a large change's direction, and not its size. The other quantities are unchecked. No measured shift was compared for Ce. No measured shift was compared for Nb.", "limits": "There is no silicon channel, gate metal or fixed charge, and the layer was put at the interface by hand. The potentials have no explicit long-range electrostatics. PET-MAD's energies favour large dipoles more than r²SCAN's do, so it probably exaggerates differences between layers. The slab's free faces can set its gap. The melt's height is fixed by an assumed volume for each oxide, which the added thickness mostly repeats.", "note": "This is one small glass. Its step scatters from glass to glass by 0.6 to 1.2 V, depending on the layer, so only the mean of many is a prediction. A state's shares are as the DFT code divides it among the atoms, and another division would give other shares.", "zero_of_the_shifts": "The blank only adds HfO₂ to HfO₂, which should shift nothing, yet its vacuum step lies 0.26 ± 0.05 V from that of the stack with no layer, for an unknown cause. So the zero of these shifts is unsure by about that much, and those from the blank were mostly more negative than the measured ones.", "threshold_shift_of_all_cells_V": {"mean": -0.477, "standard_error": 0.052, "cells": 123, "mean_from_the_stack_with_no_layer": -0.204}, "r2SCAN": {"vacuum_step_hafnia_less_silica_eV": -1.391, "slab_gap_eV": 1.911, "highest_filled_state_shares": {"O": 0.89, "Si": 0.01, "Hf": 0.01, "Nb": 0.01, "Ce": 0.07}, "lowest_empty_state_shares": {"O": 0.04, "Si": 0.0, "Hf": 0.0, "Nb": 0.0, "Ce": 0.96}, "threshold_shift_V": -0.431, "largest_force_left_eV_per_angstrom": 0.075, "dopants": {"Ce": {"effective_coordination_number": 4.17, "oxygen_bond_angstrom": 2.165, "share_of_its_oxygens_on_Si": 0.62, "share_of_its_oxygens_on_Hf": 0.19}, "Nb": {"effective_coordination_number": 4.85, "oxygen_bond_angstrom": 1.917, "share_of_its_oxygens_on_Si": 0.24, "share_of_its_oxygens_on_Hf": 0.47}}, "Si_O_Si_bridges": 39, "oxygens_on_one_Si": 18, "O_O_bonds": 0}, "structure_from_the_learned_potentials": {"cell_angstrom": [10.5, 10.5, 30.0], "elements": "O O Si O O O O O O Si Si Si Si O O Si O Si O O O Si Si O O Si O O Si O O O O Si O Si Si O O Si O O O O O O O O Si O O O Si O O O O Si Si Si Si O Si Si O O O O O Si O O Hf O O Hf O Hf Hf O O O Hf Hf O O Hf O Hf O Hf O O O Hf O Hf O O O O O Hf O O O O O O O O O O O O O O O O Hf O O Hf Hf O O O Hf O O Hf Hf O O O Hf O O Hf Hf O Hf Hf Hf O O O Nb O O Ce Nb Ce O O O Nb O O O Ce Nb O O O Ce O O O O", "tags": "11001001010010001110111011101010100111100110100101100101011000010011101021212121212121112222221211111221222211121111211111121122221122221221212211111111111111111111111111", "positions_angstrom": [[3.008, 1.403, 17.07], [4.206, 8.429, 10.105], [0.344, 5.976, 6.409], [9.718, 9.804, 5.598], [2.946, 1.985, 8.72], [4.152, 6.838, 8.096], [7.251, 0.693, 5.482], [4.717, 3.071, 12.876], [0.529, 8.757, 7.716], [7.247, 0.282, 11.487], [0.458, 9.596, 9.088], [3.5, 6.407, 6.669], [6.224, 6.266, 13.327], [6.832, 5.11, 6.959], [0.654, 3.058, 8.141], [5.507, 4.121, 6.827], [6.911, 10.421, 9.94], [9.39, 8.734, 11.514], [7.925, 5.611, 9.39], [6.113, 8.684, 8.102], [1.067, 2.598, 10.581], [4.086, 2.99, 9.36], [8.391, 5.799, 10.962], [4.323, 5.068, 6.212], [9.436, 4.598, 11.322], [1.504, 8.714, 13.405], [6.368, 5.01, 14.451], [5.189, 3.599, 8.335], [1.364, 1.982, 9.12], [5.562, 2.706, 5.955], [7.214, 5.91, 12.086], [8.28, 10.356, 7.685], [5.852, 0.604, 12.28], [6.818, 10.139, 8.368], [4.544, 0.043, 5.566], [2.091, 1.147, 13.467], [3.091, 2.626, 16.076], [4.708, 6.131, 12.776], [9.693, 9.381, 10.053], [5.759, 1.071, 6.119], [3.595, 9.379, 7.716], [2.013, 6.782, 10.394], [4.865, 2.103, 10.456], [9.48, 6.137, 7.339], [4.518, 3.417, 15.973], [8.721, 3.647, 7.689], [3.735, 7.748, 5.707], [1.764, 9.318, 9.999], [0.486, 8.895, 6.082], [8.224, 1.571, 11.656], [9.223, 7.169, 11.158], [1.92, 6.02, 6.887], [4.563, 8.34, 8.52], [1.563, 5.342, 18.946], [1.916, 9.595, 5.637], [3.288, 4.234, 10.015], [0.292, 7.362, 5.513], [2.697, 8.212, 10.715], [4.671, 1.703, 12.01], [8.717, 0.44, 6.214], [3.476, 9.358, 6.088], [0.119, 4.393, 5.93], [10.071, 3.192, 6.924], [8.792, 9.621, 17.084], [9.642, 1.796, 6.212], [0.574, 0.648, 8.712], [2.678, 8.441, 12.322], [1.857, 10.172, 14.147], [2.759, 2.145, 14.562], [8.234, 5.179, 7.826], [8.047, 9.463, 12.061], [5.866, 0.78, 7.715], [6.704, 5.715, 22.992], [6.636, 5.384, 20.836], [4.956, 6.828, 22.7], [3.274, 6.604, 19.205], [6.703, 4.342, 24.464], [4.907, 4.019, 20.39], [1.457, 3.051, 24.092], [3.193, 2.89, 20.627], [3.206, 4.342, 24.462], [6.805, 0.166, 20.69], [8.456, 8.301, 24.087], [10.227, 1.39, 19.19], [1.458, 9.556, 22.505], [7.336, 9.052, 16.659], [10.194, 6.514, 19.047], [8.035, 2.396, 14.578], [3.204, 5.715, 22.989], [3.205, 9.592, 24.464], [10.206, 0.468, 22.988], [10.205, 4.344, 24.464], [3.206, 1.901, 24.518], [6.706, 7.151, 24.516], [8.535, 9.136, 20.39], [1.457, 4.306, 22.508], [5.692, 8.001, 16.077], [10.24, 5.402, 20.828], [8.473, 5.221, 18.987], [4.905, 2.558, 18.854], [8.805, 10.21, 18.671], [8.454, 4.306, 22.509], [8.456, 3.051, 24.091], [10.334, 8.092, 20.492], [10.206, 1.903, 24.516], [3.205, 7.151, 24.514], [4.956, 1.58, 22.701], [10.206, 7.154, 24.515], [4.441, 6.223, 15.836], [1.422, 0.009, 18.775], [8.474, 7.689, 18.903], [8.454, 9.556, 22.504], [3.143, 0.142, 20.821], [8.329, 2.22, 19.024], [1.53, 7.773, 14.704], [6.599, 2.847, 20.609], [8.455, 6.831, 22.7], [3.274, 5.433, 20.868], [4.999, 7.781, 18.816], [3.131, 1.401, 19.141], [1.706, 7.846, 18.593], [3.857, 8.898, 16.361], [8.402, 3.891, 20.428], [6.705, 0.465, 22.991], [6.636, 6.461, 17.073], [10.206, 0.165, 20.822], [10.205, 9.594, 24.457], [1.457, 8.301, 24.088], [4.955, 9.553, 22.506], [1.457, 1.583, 22.701], [4.993, 9.189, 20.384], [1.43, 3.99, 20.415], [4.956, 4.304, 22.506], [6.706, 1.901, 24.517], [6.706, 9.592, 24.462], [4.956, 8.299, 24.09], [6.735, 8.116, 20.639], [8.455, 1.582, 22.7], [3.205, 0.466, 22.992], [6.767, 6.596, 19.161], [1.455, 6.831, 22.699], [1.519, 9.22, 20.342], [10.204, 5.716, 22.992], [4.956, 3.05, 24.09], [0.607, 1.684, 13.16], [1.402, 2.53, 18.934], [10.076, 4.358, 14.547], [0.231, 4.412, 16.215], [6.361, 7.605, 14.231], [6.695, 1.251, 17.245], [9.428, 2.858, 12.801], [8.125, 2.216, 16.367], [1.358, 4.802, 10.61], [10.173, 8.798, 16.853], [7.202, 3.833, 16.927], [2.092, 3.938, 16.206], [6.435, 1.429, 19.126], [0.09, 8.868, 12.602], [9.124, 0.552, 16.363], [3.233, 8.087, 20.634], [3.608, 4.654, 13.729], [5.77, 4.888, 16.247], [1.852, 4.665, 12.656], [4.923, 0.093, 18.96], [10.291, 5.978, 17.031], [1.822, 9.044, 16.528], [9.879, 2.961, 17.047], [4.895, 5.241, 18.752], [3.19, 1.028, 12.281], [10.164, 2.859, 20.637]]}, "structure_after_r2SCAN": {"cell_angstrom": [10.5, 10.5, 30.0], "elements": "O O Si O O O O O O Si Si Si Si O O Si O Si O O O Si Si O O Si O O Si O O O O Si O Si Si O O Si O O O O O O O O Si O O O Si O O O O Si Si Si Si O Si Si O O O O O Si O O Hf O O Hf O Hf Hf O O O Hf Hf O O Hf O Hf O Hf O O O Hf O Hf O O O O O Hf O O O O O O O O O O O O O O O O Hf O O Hf Hf O O O Hf O O Hf Hf O O O Hf O O Hf Hf O Hf Hf Hf O O O Nb O O Ce Nb Ce O O O Nb O O O Ce Nb O O O Ce O O O O", "tags": "11001001010010001110111011101010100111100110100101100101011000010011101021212121212121112222221211111221222211121111211111121122221122221221212211111111111111111111111111", "positions_angstrom": [[3.328, 0.863, 16.843], [4.213, 8.421, 10.093], [0.344, 5.976, 6.409], [9.718, 9.804, 5.598], [2.937, 1.99, 8.738], [4.152, 6.838, 8.096], [7.251, 0.693, 5.482], [4.732, 2.837, 12.796], [0.529, 8.757, 7.716], [7.37, 0.131, 11.455], [0.458, 9.596, 9.088], [3.5, 6.407, 6.669], [6.311, 5.965, 13.282], [6.832, 5.11, 6.959], [0.654, 3.058, 8.141], [5.507, 4.121, 6.827], [6.931, 10.305, 9.942], [9.447, 8.583, 11.49], [7.922, 5.557, 9.38], [6.113, 8.684, 8.102], [1.019, 2.556, 10.596], [4.132, 2.931, 9.372], [8.46, 5.668, 10.918], [4.323, 5.068, 6.212], [9.521, 4.478, 11.231], [1.571, 8.351, 13.308], [6.545, 4.604, 14.245], [5.189, 3.599, 8.335], [1.355, 1.98, 9.123], [5.562, 2.706, 5.955], [7.269, 5.759, 12.0], [8.28, 10.356, 7.685], [6.019, 0.506, 12.273], [6.818, 10.139, 8.368], [4.544, 0.043, 5.566], [2.272, 0.701, 13.325], [3.377, 2.125, 15.896], [4.773, 5.858, 12.783], [9.714, 9.313, 10.061], [5.759, 1.071, 6.119], [3.595, 9.379, 7.716], [1.992, 6.776, 10.034], [4.943, 1.955, 10.372], [9.48, 6.137, 7.339], [4.808, 2.868, 15.744], [8.721, 3.647, 7.689], [3.735, 7.748, 5.707], [1.763, 9.338, 10.023], [0.486, 8.895, 6.082], [8.401, 1.381, 11.477], [9.304, 7.031, 11.092], [1.92, 6.02, 6.887], [4.563, 8.34, 8.52], [1.913, 4.614, 18.713], [1.916, 9.595, 5.637], [3.37, 4.143, 10.121], [0.292, 7.362, 5.513], [2.681, 8.135, 10.577], [4.776, 1.491, 11.912], [8.717, 0.44, 6.214], [3.476, 9.358, 6.088], [0.119, 4.393, 5.93], [10.071, 3.192, 6.924], [9.049, 8.996, 16.936], [9.642, 1.796, 6.212], [0.574, 0.648, 8.712], [2.689, 8.067, 12.188], [2.057, 9.753, 14.066], [2.863, 1.738, 14.412], [8.234, 5.179, 7.826], [8.112, 9.303, 12.069], [5.866, 0.78, 7.715], [7.078, 4.903, 22.748], [7.018, 4.6, 20.598], [5.329, 6.017, 22.457], [3.63, 5.854, 18.915], [7.077, 3.53, 24.22], [5.283, 3.266, 20.145], [1.831, 2.24, 23.848], [3.562, 2.13, 20.374], [3.58, 3.531, 24.219], [7.156, -0.602, 20.466], [8.829, 7.49, 23.844], [10.566, 0.659, 18.996], [1.832, 8.745, 22.261], [7.574, 8.462, 16.593], [10.562, 5.819, 18.85], [8.452, 1.771, 14.342], [3.578, 4.903, 22.746], [3.578, 8.78, 24.22], [10.579, -0.343, 22.744], [10.579, 3.533, 24.221], [3.579, 1.09, 24.275], [7.079, 6.34, 24.273], [8.868, 8.381, 20.182], [1.83, 3.494, 22.264], [5.856, 7.457, 16.171], [10.597, 4.627, 20.59], [8.842, 4.502, 18.744], [5.286, 1.833, 18.616], [9.052, 9.551, 18.527], [8.827, 3.495, 22.265], [8.829, 2.239, 23.848], [10.698, 7.348, 20.29], [10.579, 1.092, 24.272], [3.578, 6.339, 24.271], [5.329, 0.768, 22.458], [10.579, 6.342, 24.272], [4.655, 5.64, 15.892], [1.776, -0.724, 18.526], [8.831, 6.966, 18.72], [8.827, 8.744, 22.26], [3.514, -0.635, 20.561], [8.712, 1.56, 18.754], [1.619, 7.319, 14.524], [6.978, 2.075, 20.369], [8.828, 6.019, 22.456], [3.65, 4.671, 20.594], [5.369, 7.101, 18.474], [3.511, 0.683, 18.89], [2.028, 7.119, 18.378], [4.042, 8.359, 16.295], [8.777, 3.158, 20.179], [7.079, -0.346, 22.748], [7.016, 5.814, 16.86], [10.588, -0.605, 20.588], [10.578, 8.783, 24.214], [1.83, 7.49, 23.844], [5.329, 8.741, 22.263], [1.83, 0.771, 22.457], [5.345, 8.457, 20.121], [1.792, 3.238, 20.17], [5.33, 3.492, 22.262], [7.08, 1.09, 24.274], [7.08, 8.781, 24.219], [5.33, 7.487, 23.846], [7.05, 7.345, 20.404], [8.829, 0.77, 22.456], [3.579, -0.346, 22.748], [7.151, 5.849, 18.938], [1.829, 6.02, 22.456], [1.887, 8.461, 20.099], [10.578, 4.905, 22.748], [5.33, 2.239, 23.846], [0.804, 1.178, 12.912], [1.738, 1.789, 18.718], [10.397, 3.869, 14.324], [0.532, 3.857, 16.004], [6.455, 7.221, 14.27], [7.064, 0.607, 17.01], [9.776, 2.553, 12.511], [8.492, 1.587, 16.121], [1.437, 4.827, 10.593], [10.383, 8.101, 16.76], [7.507, 3.184, 16.636], [2.413, 3.468, 16.095], [6.826, 0.698, 18.887], [0.142, 8.637, 12.584], [9.508, -0.092, 16.234], [3.619, 7.31, 20.352], [3.663, 4.392, 13.714], [6.099, 4.309, 16.061], [1.918, 4.589, 12.614], [5.299, -0.623, 18.705], [10.62, 5.409, 16.827], [1.993, 8.466, 16.398], [10.211, 2.378, 16.78], [5.297, 4.526, 18.522], [3.374, 0.656, 12.142], [10.522, 2.097, 20.437]]}, "run_times": ["melt and quench of 2 cells with the learned potential PET-MAD, 64 runs (170 atoms): 2,594 to 6,460 s each on 4 vCPUs (AMD EPYC, Intel Xeon).", "r²SCAN relaxation, 128 runs (170 atoms): 470 to 13,228 s each on 16 vCPUs (AMD EPYC, Intel Xeon).", "HSE06 single point, 4 runs (170 atoms): 803 to 1,091 s each on 16 vCPUs (AMD EPYC)."]}